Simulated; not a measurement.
{"formula": "BeIn2Po4", "space_group": "I-4", "property": "refractive index and optical absorption", "method": {"name": "r²SCAN+rVV10 by independent particles, moved to HSE06's gap, without excitons, local fields, phonons or spin–orbit coupling", "program": "dft", "known_error": "In our test on PbTe, whose gap spin–orbit coupling nearly closes, this method falsely made it a solar cell of 28% efficiency."}, "notes": ["If p, d or f levels of Po form a band edge, spin–orbit coupling mixes them, which can shrink the spread between polarisations.", "The onsets share the error of HSE06's gap. We have no test against measurement on compounds of Po or At, and in our tests on 56 of Tl, Pb or Bi, HSE06 without spin–orbit coupling missed the measured gap by 0.5 eV on average, and was usually too wide.", "The remaining notes are on the crystal's structure and ground state.", "Nearly all the compounds of Po from which the hull is built are copies of like elements' compounds, so a missing competing phase is likelier than usual.", "Without spin–orbit coupling, the gap in r²SCAN+rVV10 of a compound of Pb, Bi or Po can be far wider than the real one, as it is in PbTe and Bi₂Te₃.", "With spin–orbit coupling a gap in r²SCAN+rVV10 is usually too narrow, so it needn't be nearer the real one than the gap without."], "caution": "Some of these results are doubtful; see the notes after them.", "values": {"refractive_index_at_long_wavelengths": 3.41, "electronic_permittivity": 11.6, "refractive_index_at_589_nm": 4.53, "refractive_index_at_589_nm_by_polarisation": {"across c": 4.63, "along c": 4.34}, "birefringence_at_long_wavelengths": 0.194, "birefringence_at_589_nm": 0.288, "abbe_number": null, "onset_of_direct_absorption_at_1_per_μm_eV": 0.95, "onset_above_band_gap_eV": 0.09, "onset_of_direct_absorption_at_10_per_μm_eV": 1.9, "direct_absorption_at_589_nm_per_μm": 30, "efficiency_of_an_ideal_solar_cell_0.5_μm_thick_by_direct_absorption_percent": 25.7}, "structure": {"cell": {"a": 6.188, "c": 12.525}, "sites": [["Be", "2a", 0, 0, 0], ["In", "2b", 0, 0, 0.5], ["In", "2c", 0, 0.5, 0.25], ["Po", "8g", 0.1933, 0.2569, 0.8713]], "relaxed_in": "r²SCAN+rVV10", "starting_structure": "a guess, made by putting other elements into another crystal's structure, with its cell estimated from like compounds, by learned potentials and a fit to DFT's volumes"}, "ground_state": {"method": "r²SCAN+rVV10", "program": "dft", "energy_above_hull_meV_per_atom": 0, "magnetic_order": "none"}, "notes_on_the_results": {"notes": ["Spin–orbit coupling takes much of HSE06's gap, so this spectrum, which lacks it, may be far from the real one.", "Every transition is moved up by 0.23 eV, which makes the least direct gap 0.86 eV, as in HSE06. That is also its band gap.", "The transition across r²SCAN+rVV10's least direct gap, at Γ, is allowed: its Kane energy 2|p|²/m is 7.69 eV, as a mean over polarisations (12 across c and 0.00 along c). That is summed over the 2 transitions within about 0.03 eV of the lowest. Another strong transition lies only 0.13 eV higher, and isn't counted.", "Some polarisation reaches 1 per μm at 0.90 eV, and at 1.04 eV all of them do, a spread of 0.13 eV. By axis, it is first reached at 0.90 eV across c and 1.04 eV along c.", "Up to 8 eV, the mean ε₂, smoothed by 0.1 eV, has peaks of 14 at 2.3 eV, 14 at 3.8 eV and 13 at 4.9 eV.", "Light of 589 nm lies above the direct gap, so the index there is the real part of a complex one, which we haven't tested and which can change fast with the wavelength. The mean index doesn't rise from 656 nm to 486, where it is 4.34 and 3.29, so it has no Abbe number.", "Sunlight (AM1.5G) offers 52.2 mA/cm² above the band gap of 0.86 eV, of which a film 500 nm thick on a mirror, with no reflection at its front, absorbs 48.8. With only the radiative loss of a perfect absorber with that gap, a film's efficiency would be 25.7%.", "Spin–orbit coupling, which is left out, leaves little or no band gap, and may move the onsets too. A solar cell's efficiency could be far from this one."]}, "run_times": {"this_property": ["HSE06 single point with band energies (7 atoms, 75 k-points, bands at 5 k-points): 46 s on 16 vCPUs (Intel Xeon).", "r²SCAN+rVV10 single point with independent-particle optics, 2 runs (7 atoms, 128 k-points): 69 s (1 k-point for the optics, 13 empty bands) and 5.6 min (42 empty bands, k·p interpolation between the k-points) on 4 vCPUs (Intel Xeon).", "Together these used 39 vCPU-minutes."]}}